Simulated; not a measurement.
{"formula": "RbTaO3", "space_group": "C2/m", "property": "doping limits", "method": {"name": "r²SCAN supercells of the charged native defects, at one k-point, corrected for their size, and set against HSE06's band edges", "program": "VASP 6.6.1, with our DFT code for the band edges and the permittivity, and pydefect 0.10.1 for the correction", "known_error": "Where two crystals' limits differed by 0.75 eV or more, the one with the lower value had reached the higher measured carrier density in 26 of 26 p-type pairs, mostly against three oxides, and 36 of 47 n-type ones, and in wide gaps the limits can be too hopeful by 0.7 eV or more."}, "notes": ["The limits are from vacancies of Rb, Ta and O; interstitial Rb, Ta and O; the antisites O on Rb, O on Ta, Rb on O, Ta on O and Ta on Rb. Of the sites of O, only three were calculated. Net charges are in brackets, with any spin. With its electrons paired, each is taken at its usual charges, or, if it has none, at growing charges of both signs, up to one that is too great for it, and beyond 4 only as far as its ions' full charges lead. Unpaired electrons are tried where one of those states has a level for them. A listed state needn't be the defect's stable one anywhere in the gap, and at a high charge may include carriers that the host traps beside it. The supercell has 60 atoms, and its images lie 9.6 Å apart. There, at one mean-value k-point, away from Γ, VASP relaxed 115 defect structures with PBEsol, and then, with r²SCAN, each defect's best at each charge that it held. A relaxation stops, often at its first step in the second functional, once it is predicted to gain under 4 meV more in the first or 8 meV in the second, and that gain is counted. One that runs out of steps may have up to 50 meV left. The size correction (after Kumagai and Oba) uses a static permittivity of 8 to 22 by axis.", "A limit is the Fermi level at which the first of these native defects costs nothing, and says nothing of whether a dopant dissolves or is shallow.", "The remaining notes are on the crystal's structure and ground state.", "In a wide-gap oxide of Ti, V, Nb, Ta, Mo or W, the gap in r²SCAN is typically 0 to 15% below the measured edge of absorption, by our tests."], "values": {"host_band_gap_eV": 5.13, "p_type_limit_above_valence_band_eV": null, "n_type_limit_below_conduction_band_eV": null, "growth_for_these_limits": "the best for each doping"}, "structure": {"cell": {"a": 9.614, "b": 8.52, "c": 8.169, "beta": 95.06}, "sites": [["Rb", "4g", 0, 0.234, 0], ["Rb", "4i", 0.3382, 0, 0.2608], ["Ta", "4h", 0, 0.1894, 0.5], ["Ta", "4i", 0.2604, 0, 0.6959], ["O", "4i", 0.1227, 0, 0.448], ["O", "4i", 0.3315, 0, 0.909], ["O", "8j", 0.1135, 0.34, 0.3977], ["O", "8j", 0.1197, 0.1672, 0.7111]], "relaxed_in": "r²SCAN", "starting_structure": "a measured one from the Crystallography Open Database"}, "ground_state": {"method": "r²SCAN", "program": "our DFT code", "energy_above_hull_meV_per_atom": 0, "magnetic_order": "none"}, "notes_on_the_results": {"notes": ["Aligned by the mean electrostatic potential, HSE06's valence-band top lies 0.73 eV below r²SCAN's, and its conduction-band bottom 0.31 eV above r²SCAN's, whose gap is 4.10 eV with the supercell's settings. These values leave out spin–orbit coupling, which narrows the ground state's gap by 0.03 eV. HSE06 can make a gap this wide too narrow, and both limits too hopeful. In our tests the limits were up to 0.7 eV too hopeful in main-group oxides and nitrides, and the gaps fell shortest in salts, while those of titanates and a tantalate were about right. The chemical potentials are bounded by the crystal's competing phases, calculated in our DFT code with r²SCAN at 0 K, and by O₂ at 1000 K and 1 bar, with free energies from CODATA and the NIST-JANAF tables. Any lower form of its own formula is ignored.", "p-type limit: not settled, since the whole cell rearranged around one form of interstitial Ta (5+), which might pin first. The structures that did settle put it at 1.36 eV or more, counted from the valence-band top into the gap. With the Fermi level at that value, the O vacancy (2+) costs nothing. This is with chemical potentials, counted from the elements at 0 K, of −2.16 eV for Rb, −8.81 eV for Ta and −1.10 eV for O, in equilibrium with O₂ gas at 1000 K and 1 bar and solid Rb₈Ta₆O₁₉ from the Materials Project.", "In that growth, with the Fermi level at the valence-band top, the formation energies, in the order in which the donors would pin it, are −2.72 eV for the O vacancy (2+), −1.18 eV for interstitial Rb (+), −3.24 eV for Rb on O (3+), −4.24 eV for Ta on Rb (4+), −2.89 eV for interstitial Ta (5+), −1.99 eV for Ta on O (6+, spin 1/2), −0.18 eV for Ta on Rb (3+, spin 1/2), −0.11 eV for Ta on O (5+), 0.18 eV for Rb on O (2+, spin 1/2), 0.98 eV for O on Rb (3+), 1.01 eV for O on Rb (2+, spin 1/2), 3.05 eV for Ta on O (4+, spin 1/2), 1.01 eV for the O vacancy (+, spin 1/2), 5.61 eV for O on Ta (3+), 5.98 eV for Ta on O (3+), 2.63 eV for O on Rb (+), 4.48 eV for Rb on O (+), 9.92 eV for Ta on O (2+, spin 1/2) and 13.86 eV for Ta on O (+, spin 1). For interstitial Ta (4+), O on Ta (+), O on Ta (4+), O on Ta (2+), a lower form of Ta on O (5+) and Ta on O (7+) there is only a rough estimate from PBEsol, by which each would pin the Fermi level later. Around the O vacancy (2+), its 3 nearest Ta (at first 2.06 to 2.32 Å away) move about 0.2 Å outwards.", "n-type limit: not settled, since the whole cell rearranged around one form of the Ta vacancy (5−), which might pin first. The structures that did settle put it at 0.20 eV or more, counted from the conduction-band bottom into the gap. With the Fermi level at that value, the Rb vacancy (−) costs nothing. This is with chemical potentials, counted from the elements at 0 K, of −0.40 eV for Rb, 0.00 eV for Ta and −4.62 eV for O, in equilibrium with elemental Ta and solid Rb₈Ta₆O₁₉ from the Materials Project.", "In that growth, with the Fermi level at the conduction-band bottom, the formation energies, in the order in which the acceptors would pin it, are −0.20 eV for the Rb vacancy (−), 0.24 eV for O on Rb (3−), 0.38 eV for interstitial O (2−), 3.61 eV for the Ta vacancy (5−), 4.08 eV for the Ta vacancy (4−, spin 1/2), 2.71 eV for O on Rb (2−, spin 1/2), 7.77 eV for O on Ta (5−), 8.11 eV for O on Ta (4−, spin 1/2), 2.85 eV for interstitial O (−, spin 1/2), 10.86 eV for O on Ta (3−), 5.90 eV for O on Rb (−), 5.96 eV for Ta on O (−), 13.12 eV for O on Ta (2−, spin 1/2) and 16.71 eV for O on Ta (−). For a lower form of O on Ta (5−) and O on Ta (7−) there is only a rough estimate from PBEsol, by which each would pin the Fermi level later. Around the Rb vacancy (−), its 4 nearest O (at first 2.77 to 2.85 Å away) move about 0.05 Å outwards.", "Rb on O (−), Ta on O (3−) and Ta on O (2−) are left out, since each doesn't hold that charge here, and gives electrons to the conduction band or to distant atoms. Whether a defect holds a charge was tested only in PBEsol or r²SCAN, so a state that is left out might be held with the Fermi level between r²SCAN's band edge and HSE06's. One of the runs for O on Ta (3+) gave no usable energy, so a cheaper form may have been missed."]}, "run_times": {"this_property": ["Our DFT code, r²SCAN single point (20 atoms, 32 k-points): 14 s on 4 vCPUs (Intel Xeon 6975P-C).", "Our DFT code, HSE06 single point with band energies (20 atoms, 18 k-points, bands at 4 k-points): 80 s on 16 vCPUs (AMD EPYC).", "Our DFT code, r²SCAN single point with band energies (20 atoms, 75 k-points, bands at 4 k-points): 17 s on 4 vCPUs (Intel Xeon Platinum 8488C).", "Our DFT code, r²SCAN DFPT Γ-point phonons, permittivity and Born charges with their ground state (20 atoms, 32 k-points, further k-points of its own for the field's response): 31 s on 16 vCPUs (AMD EPYC).", "pydefect, finite-size charge corrections, 150 runs: 2 to 4 s each on 4 vCPUs, summing to 6.5 min.", "Its runs, timed or not, include those on the perfect crystal, and any on an element, but not those behind its hull of competing phases."]}}